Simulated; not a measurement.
{"formula": "Mn2B", "space_group": "I4/mcm", "property": "relaxed structure and ground state", "method": {"name": "MS2", "program": "VASP 6.6.1", "in_general": "The crystal is relaxed with density functional theory in VASP, a plane-wave PAW code, using MS2, a meta-GGA functional, with spin. DFT starts from a learned potential's guess (PET-MAD or PET-OMat) where that lies near the starting structure, and from the starting structure too where the guess goes far. A few collinear magnetic orders are tried wherever a moment survives, and the relaxation keeps the starting symmetry unless such an order lowers it. All this is at 0 K, for perfectly ordered crystals, without zero-point energy, spin–orbit coupling, a Hubbard U or long-range dispersion forces. VASP gives the energies, forces and stresses, and our own optimiser moves the atoms and the cell, with the stress corrected for the finite cutoff. In our tests, runs on one structure settled in states up to 0.17 eV per atom apart, and volumes were up to 8% too small.", "caveats": ["In our tests on magnetic metals, MS2's runs in VASP on one structure settled in states up to 0.17 eV per atom apart."]}, "values": {"volume_Å3_per_atom": 9.15, "density_g_per_cm3": 7.3, "formation_energy_eV_per_atom": -0.384, "band_gap_eV": 0.0, "magnetic_order": "antiferromagnetic", "net_spin_moment_μB_per_formula_unit": 0.0, "largest_atomic_spin_moment_μB": 2.35}, "structure": {"cell": {"a": 5.087, "c": 4.243}, "sites": [["Mn", "8h", 0.1626, 0.6626, 0], ["B", "4a", 0, 0, 0.25]], "relaxed_in": "MS2", "starting_structure": "a measured one from the Crystallography Open Database", "before_relaxation": {"space_group": "I4/mcm", "cell": {"a": 5.148, "c": 4.208}, "sites": [["Mn", "8h", 0.163, 0.663, 0], ["B", "4a", 0, 0, 0.25]]}}, "measured": ["Measured at an unlisted temperature: a = 5.148 Å and c = 4.208 Å (Acta Chemica Scandinavica, 1950; COD 1511237). The relaxed volume is 1.5% smaller. In the measured cell, the relaxed fractional coordinates put every atom within 0.01 Å of its measured place."], "notes_on_the_results": {"notes": ["Relaxed Mn₂B: space group I4/mcm, 6 atoms in the primitive cell, 9.15 Å³ per atom, 7.30 g/cm³", "Neighbours: Mn has 4 B at 2.18 Å and 11 Mn (1 at 2.34, 2 at 2.47 and 8 at 2.69 Å). B has 2 B at 2.12 Å and 8 Mn at 2.18 Å.", "Formation energy: −0.384 eV per atom, from antiferromagnetic distorted δ-Mn (space group I4/mmm, not its usual form) and α-rhombohedral B (space group R-3m).", "Magnetism: antiferromagnetic, with no net moment. Spins are opposed in all of the Mn–Mn pairs at 2.34 Å and in all at 2.47 Å. The spins form alternating (110) layers, 1.3 to 2.3 Å apart. The moments within atomic spheres, whose radii are about 0.4 of each atom's shortest bond and so grow with it, are Mn ±2.35 and 0.00 μB.", "This is the lowest state found from 24 collinear starts. On one structure close to the final one, rougher runs with fewer k-points give the states these energies in meV per magnetic atom, by the share of Mn–Mn pairs that are opposed: this order (all at 2.34 Å and all at 2.47 Å), −380; all at 2.34 Å, all at 2.47 Å, half at 2.69 Å and half at 4.04 Å, −158; none at 2.34 Å, none at 2.47 Å, all at 2.69 Å and all at 4.04 Å (0.9 μB on Mn), −98; all at 2.34 Å, none at 2.47 Å, half at 2.69 Å and half at 4.04 Å, −93; parallel (0.9 μB on Mn), 0. With each relaxed and with the full k-points, this state lies 320 meV per magnetic atom below parallel spins. The list leaves out further states, from −31 up. The atoms that count as magnetic here are half of the Mn.", "This order strains the crystal by up to 0.8% and shifts atoms by up to 0.01 Å, which is averaged out in the structure above.", "Band gap (MS2): none, as the valence and conduction bands overlap, by at least 0.63 eV. The density of states at the Fermi level, averaged over about 0.1 eV, is 0.25 per eV per atom."]}, "run_times": {"this_calculation": ["VASP, MS2 single point, 27 runs: from 1.9 min (6 atoms, 8×8×8 k-mesh, light settings) to 2.6 h (12 atoms, 180 k-points, spin-polarised, light settings) on 4 vCPUs (AMD EPYC), summing to 9.9 h.", "VASP, MS2 single point, 3 runs (spin-polarised): from 3.6 min (6 atoms, 864 k-points) to 12 min (12 atoms, 256 k-points, light settings) on 16 vCPUs, summing to 22 min.", "The learned potential PET-OMat, finite-difference Hessian to precondition DFT's relaxation, 8 runs (6 atoms): 8 to 13 s each on 4 vCPUs, summing to 73 s.", "VASP, MS2 relaxation, 8 runs (6 atoms, spin-polarised): from 8.3 min (360 k-points, 5 steps) to 76 min (7×7×7 k-mesh, 8 steps) on 16 vCPUs, summing to 3.0 h.", "VASP, MS2 single point with band energies (6 atoms, 864 k-points, bands at 1,598 k-points, spin-polarised): 33 min on 16 vCPUs (AMD EPYC).", "Together these used 102 vCPU-hours."]}}